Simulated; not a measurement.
{"formula": "Mg3Ir", "space_group": "P6_3/mmc", "property": "Bader charges", "method": {"name": "r²SCAN, with Bader's analysis of the density", "program": "our DFT code", "known_error": "In our tests on over 100 crystals, our DFT code's and VASP's mean charges of an element differed by 0.01 e in the median, and by about 0.3 e at most, in perchlorates, where our DFT code's match a calculation with all the electrons."}, "notes": ["A Bader charge is not an oxidation state: in a salt it's usually smaller, and in an alloy it also counts how the atoms share the space.", "Our own script averages the atoms' charges, and gives any maximum of the density on a bond between two like atoms of a non-metal or metalloid to those atoms.", "Electrons between the atoms, as in an electride, count as an atom's unless the density has a maximum there.", "The values leave out spin–orbit coupling.", "The remaining notes are on the crystal's structure and ground state.", "A real form can lie above another if it is made at high pressure or temperature. DFT can also misrank two forms, as r²SCAN puts rutile above anatase, and hcp Co above bcc."], "caution": "The crystal's structure or ground state is in some doubt; see the notes after the results.", "structure": {"cell": {"a": 4.551, "c": 8.207}, "sites": [["Mg", "2b", 0, 0, 0.25], ["Mg", "4f", "1/3", "2/3", 0.5779], ["Ir", "2c", "1/3", "2/3", 0.25]], "relaxed_in": "r²SCAN", "starting_structure": "a calculated one from the Materials Project"}, "values": {"mean_charges_e": {"Mg": 1.49, "Ir": -4.46}, "mean_basin_volumes_Å3": {"Mg": 7.0, "Ir": 52.7}}, "ground_state": {"method": "r²SCAN", "program": "our DFT code", "energy_above_hull_meV_per_atom": 16, "magnetic_order": "none"}, "notes_on_the_results": {"notes": ["The remaining notes are on the crystal's structure and ground state.", "The crystal lies 16 meV per atom above another structure of this formula, one from the Materials Project in space group P6_3cm."]}, "run_times": {"this_property": ["Our DFT code, r²SCAN single point with Bader charges (8 atoms, 726 k-points): 8 s on 4 vCPUs (AMD EPYC)."]}}